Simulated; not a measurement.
{"formula": "CaZn3O4", "space_group": "Amm2", "property": "Seebeck coefficient against doping and temperature", "of": {"carriers": "holes"}, "method": {"name": "Boltzmann equation at a constant relaxation time, on r²SCAN's bands with spin–orbit coupling", "program": "The DFT code and BoltzTraP2 26.3.1", "known_error": "In our only tests with gaps over 1 eV in r²SCAN, on three oxides and TiCoSb, whose gaps reach 2.2 eV, it fell short of all 14 measured coefficients, typically by a third."}, "notes": ["BoltzTraP2 interpolated the bands from 189 k-points that symmetry leaves distinct, and misses further points near the edges by about 2 meV.", "Each mass is that of one parabolic band with as many holes and the same conductivity or Seebeck coefficient.", "The values without an axis are for grains of all orientations side by side.", "While one sign of carrier conducts, the coefficient depends on how the relaxation time changes with energy, and not on its length. The second set of values has scattering in proportion to the density of states, which in doped crystals missed measurements by more, nearly always falling short, and sometimes had the wrong sign.", "Doping only moves the Fermi level in the static crystal's bands, which is crude at 10²¹ per cm³. Phonon drag and polarons are left out, and whether the crystal can be so doped or so heated isn't calculated.", "The remaining notes are on the crystal's structure and ground state.", "The gap of an oxide of Zn, Cd, In or tetravalent Sn in r²SCAN is often half the real one."], "caution": "Some of these results are doubtful; see the notes after them.", "values": {"net_doping_per_cm3": [1e+18, 1e+19, 1e+20, 1e+21], "seebeck_coefficient_microvolt_per_K": {"300 K": [680, 482, 290, 126], "600 K": [784, 586, 389, 202], "900 K": [838, 640, 442, 249]}, "seebeck_coefficient_with_scattering_by_density_of_states_microvolt_per_K": {"300 K": [596, 399, 212, 73], "600 K": [707, 509, 314, 135], "900 K": [749, 570, 373, 184]}, "seebeck_coefficient_by_axis_microvolt_per_K": {"a": {"300 K": [691, 493, 298, 126], "600 K": [790, 592, 394, 207], "900 K": [844, 646, 448, 254]}, "b": {"300 K": [666, 469, 279, 132], "600 K": [794, 596, 399, 217], "900 K": [856, 659, 461, 269]}, "c": {"300 K": [674, 477, 285, 123], "600 K": [770, 572, 374, 185], "900 K": [816, 618, 420, 225]}}, "conductivity_over_relaxation_time_1e18_per_ohm_m_s": {"300 K": [0.012, 0.12, 1.2, 11], "600 K": [0.01, 0.1, 1.0, 9.7], "900 K": [0.0087, 0.087, 0.86, 8.2]}, "conductivity_over_relaxation_time_by_axis_1e18_per_ohm_m_s": {"a": {"300 K": [0.016, 0.16, 1.6, 16], "600 K": [0.014, 0.14, 1.4, 14], "900 K": [0.012, 0.12, 1.2, 12]}, "b": {"300 K": [0.0079, 0.079, 0.76, 6.6], "600 K": [0.0066, 0.066, 0.65, 6.2], "900 K": [0.0059, 0.059, 0.59, 5.7]}, "c": {"300 K": [0.013, 0.13, 1.2, 11], "600 K": [0.01, 0.1, 0.99, 9.1], "900 K": [0.0077, 0.077, 0.76, 7.1]}}, "undoped_seebeck_coefficient_microvolt_per_K": {"900 K": -769}, "undoped_seebeck_coefficient_with_scattering_by_density_of_states_microvolt_per_K": {"900 K": -900}, "undoped_seebeck_coefficient_by_axis_microvolt_per_K": {"a": {"900 K": -700}, "b": {"900 K": -829}, "c": {"900 K": -783}}, "undoped_conductivity_over_relaxation_time_1e18_per_ohm_m_s": {"900 K": 0.00034}, "undoped_conductivity_over_relaxation_time_by_axis_1e18_per_ohm_m_s": {"a": {"900 K": 0.00036}, "b": {"900 K": 0.00033}, "c": {"900 K": 0.00033}}, "undoped_carriers_of_each_sign_per_cm3": {"900 K": 3300000000000000.0}, "fermi_level_below_the_valence_band_top_eV": {"300 K": [-0.13, -0.07, -0.01, 0.08], "600 K": [-0.34, -0.22, -0.1, 0.04], "900 K": [-0.57, -0.39, -0.21, -0.02]}, "conductivity_mass_in_electron_masses": {"300 K": [2.3, 2.3, 2.3, 2.5], "600 K": [2.7, 2.7, 2.7, 2.9], "900 K": [3.3, 3.3, 3.3, 3.4]}, "seebeck_mass_in_electron_masses": {"300 K": [4.2, 4.2, 4.3, 4.8], "600 K": [4.7, 4.8, 4.8, 4.9], "900 K": [4.8, 4.8, 4.8, 4.9]}, "highest_power_factor_over_relaxation_time_1e10_W_per_m_K2_s": {"300 K": 18, "600 K": 39, "900 K": 51}, "doping_at_that_power_factor_per_cm3": {"300 K": 1e+21, "600 K": 1e+21, "900 K": 1e+21}, "seebeck_coefficient_at_that_power_factor_microvolt_per_K": {"300 K": 126, "600 K": 202, "900 K": 249}, "gap_of_these_bands_eV": 1.68}, "structure": {"cell": {"a": 3.318, "b": 7.494, "c": 8.043}, "sites": [["Ca", "2a", 0, 0, 0], ["Zn", "2a", 0, 0, 0.3939], ["Zn", "4e", 0.5, 0.202, 0.6757], ["O", "2b", 0.5, 0, 0.2429], ["O", "2b", 0.5, 0, 0.8198], ["O", "4d", 0, 0.2042, 0.5461]], "relaxed_in": "r²SCAN", "starting_structure": "a calculated one from the Alexandria database"}, "ground_state": {"method": "r²SCAN", "program": "dft", "energy_above_hull_meV_per_atom": 97, "magnetic_order": "none"}, "notes_on_the_results": {"notes": ["The bands have a gap of 1.68 eV, against a gap of 1.68 eV without spin–orbit coupling.", "Within 0.3 eV of their top, the valence bands have maxima at a point near k = (0, 0.25, 0) (2 valleys), at Γ (one valley, in one spin–orbit branch, 0.04 eV lower), at Γ (one valley, 0.08 eV lower) and at Γ (one valley, 0.18 eV lower). Here k is in the reciprocal axes of the conventional cell. Valleys with a barrier of under 15 meV between them count as one. Where the coupling parts the spins, a valley that is named for a point may lie beside it.", "At 900 K and light doping, the undoped crystal's own electrons and holes shrink the second set's values, which then hang on the gap.", "The undoped values hang on the gap, and the coefficient above all on the assumption that electrons and holes have the same relaxation time. At 900 K they hold only for a perfect crystal, since a real one's defects can outnumber so few carriers. At 900 K the coefficient can be tens of μV/K off, since the sums count no state over 18 kT from the Fermi level. At 300 and 600 K the gap is too wide for the sums to give them.", "The highest power factor is sought among the dopings of 10¹⁷ to 10²¹ per cm³ that give the coefficient the carriers' own sign, and leave the Fermi level within 0.5 eV of the gap. At 300, 600 and 900 K it is still rising at one of those limits."]}, "run_times": {"this_property": ["r²SCAN+SOC single point with band energies, 3 runs (8 atoms, 90 k-points): from 9 s (bands at 31 k-points) to 18 s (bands at 105 k-points) on 16 vCPUs (AMD EPYC), summing to 39 s.", "BoltzTraP2, band interpolation and Boltzmann transport (8 atoms, 14 bands, 189 irreducible k-points): 8 s on 4 vCPUs (AMD EPYC).", "BoltzTraP2, band interpolation and search for valleys (8 atoms, 14 bands, 189 irreducible k-points): 4 s on 4 vCPUs (AMD EPYC).", "Together these used 11 vCPU-minutes."]}}